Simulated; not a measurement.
{"formula": "Tl3PS4", "space_group": "Pnma", "property": "surface energy and band edges", "of": {"face": "(0 1 0)", "termination": "Tl, with S at 0.50 Å beneath it as cut"}, "method": {"name": "r²SCAN+rVV10 on a slab, with HSE06 for the band edges that are marked so", "program": "dft", "known_error": "In our tests on ten faces, ionisation energies were on average 0.4 eV off in HSE06 and 0.8 in r²SCAN, and up to 1.1 and 1.7 too low (MgO), and seven faces' affinities 0.3 and 0.4 eV off on average, and up to 0.9 and 1.2; the surface energy is untested."}, "notes": ["The slab is bare and stoichiometric. A learned potential (PET-OMat) chose its cut and starting positions, from which r²SCAN+rVV10 relaxed it, with its middle held. A reconstruction may have been missed.", "The remaining notes are on the crystal's structure and ground state.", "The gap in r²SCAN+rVV10 is typically 20 to 30% too narrow, by our tests.", "With spin–orbit coupling a gap in r²SCAN+rVV10 is usually too narrow, so it needn't be nearer the real one than the gap without."], "caution": "The crystal's structure or ground state is in some doubt; see the notes after the results.", "structure": {"cell": {"a": 8.758, "b": 10.754, "c": 8.992}, "sites": [["Tl", "4c", 0.1172, 0.25, 0.1114], ["Tl", "8d", 0.0571, 0.5474, 0.3029], ["P", "4c", 0.2222, 0.25, 0.5284], ["S", "4c", 0.0068, 0.25, 0.4396], ["S", "4c", 0.2003, 0.25, 0.7576], ["S", "8d", 0.161, 0.5939, 0.9659]], "relaxed_in": "r²SCAN+rVV10", "starting_structure": "a measured one from the Crystallography Open Database", "slab": {"atoms": 64, "thickness_A": 21.5, "surface_cell": {"a": 8.76, "b": 8.99, "gamma": 90.0}}}, "values": {"surface_energy_J_per_m2": 0.24, "ionisation_energy_eV": 5.09, "electron_affinity_eV": 2.89, "ionisation_energy_hse06_eV": 5.24, "electron_affinity_hse06_eV": 2.61, "gap_at_face_eV": 2.2, "tensile_surface_stress_averaged_over_directions_N_per_m": 0.2, "outer_atoms_move_out_from_slab_middle_A": {"Tl": -0.08}}, "ground_state": {"method": "r²SCAN+rVV10", "program": "dft", "energy_above_hull_meV_per_atom": 0, "magnetic_order": "none"}, "notes_on_the_results": {"notes": ["The cut breaks 15.2 Tl–S (3.25 to 3.45 Å) bonds per nm², besides 5.1 Tl–Tl (3.67 Å) contacts, for the two new faces together.", "The values leave out spin–orbit coupling, which takes the crystal's gap from 2.20 to 2.03 eV, and can move both band edges.", "The remaining notes are on the crystal's structure and ground state.", "The ground state's band edges weren't searched for again with spin–orbit coupling, so its gap with that may be too wide."]}, "run_times": {"this_property": ["The learned potential PET-OMat, first guess at the structure, which DFT may not use (32 atoms): 10 s on 4 vCPUs (Intel Xeon).", "The learned potential PET-OMat, screening and relaxations of candidate slabs, 3 runs (at most 128 atoms): from 3.0 min (1 face) to 13 min (15 faces) on 16 vCPUs (AMD EPYC), summing to 20 min.", "r²SCAN+rVV10 relaxation in a fixed cell, 10 runs (4 k-points, cell with vacuum): from 18 s (32 atoms, 8 steps) to 88 s (96 atoms, 7 steps) on 16 vCPUs (AMD EPYC), summing to 8.4 min.", "r²SCAN+rVV10 single point, 16 runs: from 6 s (32 atoms, 3×3×3 k-mesh) to 52 s (96 atoms, 6 k-points, cell with vacuum) on 16 vCPUs (AMD EPYC), summing to 5.9 min.", "r²SCAN+rVV10 single point, 2 runs (32 atoms): 24 s (18 k-points) and 27 s (4 k-points, cell with vacuum) on 4 vCPUs (AMD EPYC).", "r²SCAN+rVV10 single point with band energies, 6 runs: from 12 s (32 atoms, 3×3×3 k-mesh, bands at 1 k-point) to 2.1 min (96 atoms, 6 k-points, bands at 14 k-points, cell with vacuum) on 16 vCPUs (AMD EPYC), summing to 8.0 min.", "r²SCAN+rVV10 single point with band energies (32 atoms, 8 k-points, bands at 1 k-point): 23 s on 4 vCPUs (AMD EPYC).", "HSE06 single point with band energies (32 atoms, 8 k-points, bands at 3 k-points): 26 s on 32 vCPUs (AMD EPYC).", "HSE06 single point, 5 runs (cell with vacuum): from 51 s (32 atoms, 4 k-points) to 2.8 min (64 atoms, 4 k-points) on 16 vCPUs (AMD EPYC), summing to 8.9 min.", "Together these used 14 vCPU-hours.", "These runs were for 5 cuts of its faces together."]}}